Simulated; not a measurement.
{"formula": "HfNbRu2", "space_group": "P4/mmm", "property": "optical response and colour of a metal", "method": {"name": "r²SCAN", "program": "dft", "known_error": "In our tests on 21 metals, its reflectance near 633 nm missed the measured one by 4 percentage points in the median, but by 19 to 28 in copper, TiN and AuAl₂, and in an earlier test by 38 in VN."}, "notes": ["The spectrum is that of independent particles, without local fields or spin–orbit coupling. The free electrons' damping isn't calculated, but taken as 0.1 eV. The transitions between bands are smeared by 0.1 eV, and their lifetimes, which would smooth peaks and dips, are left out.", "A reflectance is a flat surface's at normal incidence, and the colour is that of its mirror reflection in daylight. They and ε are means over polarisations. The film is free-standing and has that mean ε, and the sunlight is AM1.5G. The sphere is far smaller than the wavelength, and a value for a range is a mean over photon energy. The dip is the lowest clear local minimum from 390 to 750 nm, and its place is only rough.", "These are the figures of the magnetic order that is given, and can change much with that order. The plasma energy and colour can be far off if the moments are false.", "The lowest plasmon is taken as the first energy at which ε₁ rises through zero with an ε₂ under 2, or under 5 if that zero is sharp. The strongest peak of energy loss can lie far higher. Over 8 eV ε₁ often grazes zero, so the plasmon can be many eV wide, and another zero could have counted. Its energy hasn't been tested against measurement."], "caution": "The crystal's structure or ground state is in some doubt; see the notes after the results.", "values": {"unscreened_plasma_energy_of_free_electrons_eV": 4.55, "least_unscreened_plasma_energy_over_polarisations_eV": 4.13, "polarisation_of_plasmon_and_onset": "across c", "lowest_plasmon_eV": 14.82, "interband_onset_eV": null, "reflectance_percent": {"450 nm": 53, "550 nm": 55, "633 nm": 51, "650 nm": 50}, "permittivity_at_633_nm": {"ε1": 15, "ε2": 23}, "dip_in_reflectance": {"wavelength_nm": 700, "reflectance_percent": 48}, "interband_ε2": {"0.5 eV": 56, "0.75 eV": 48, "1 eV": 36, "1.25 eV": 28, "1.5 eV": 21, "2 eV": 24, "3 eV": 23, "5 eV": 15}, "colour_CIELAB": {"L*": 78, "a*": -2, "b*": 1, "C*": 2}, "sunlight_absorbed_by_an_opaque_piece_percent": 43, "daylight_through_a_10_nm_film_percent": 16, "width_of_hyperbolic_range_eV": 0.0, "absorption_of_a_small_sphere_in_water_um2_per_um3": {"400 to 700 nm": 8.6, "700 to 1350 nm": 5.2}, "mean_interband_ε2_from_800_to_2500_nm": 37}, "structure": {"cell": {"a": 3.177, "c": 6.448}, "sites": [["Hf", "1a", 0, 0, 0], ["Nb", "1b", 0, 0, 0.5], ["Ru", "2h", 0.5, 0.5, 0.2525]], "relaxed_in": "r²SCAN", "starting_structure": "a calculated one from the Alexandria database"}, "ground_state": {"method": "r²SCAN", "program": "dft", "energy_above_hull_meV_per_atom": 54, "magnetic_order": "ferromagnetic", "kind_of_order_is_decided_in_this_method": false}, "notes_on_the_results": {"notes": ["The free electrons' plasma energy is 4.55 eV (4.7 across c and 4.1 along c). The plasmon is given for light polarised across c, where the crystal conducts best. That polarisation's ε₁ first rises through zero at 1.35 eV, but with an ε₂ of 22 that is too damped to count as a plasmon. The lowest zero that is sharp, or has little loss, is the plasmon at 14.82 eV.", "Up to 8 eV, the mean ε₂ of the transitions between bands has a local peak of 27 at 2.3 eV. For light polarised across c, the ε₂ of the transitions between bands is already over 1 at 0.3 eV, the lowest energy that is looked at, so no onset is given. A clear window, in which it stays under 1 just above the plasmon, is looked for only where the plasmon lies under 5 eV.", "Between 0.5 and 5 eV, a small sphere of it in water absorbs with its most prominent peak at 1.61 eV, where its cross-section for each volume is 6.9 μm² per μm³ and ε is 7.0 + 19i for the polarisation that absorbs most. By 5 eV that cross-section has risen further, to 35. The sphere's plasmon needs ε₁ near −3.5 and a small ε₂.", "From 0.76 eV to 1.25 eV, ε₁ is negative for one polarisation and positive for another, and that is the widest of several such stretches. But to count as hyperbolic it has to be larger in size than ε₂ in both, and no such range is 0.05 eV wide. Within that stretch it comes nearest at 0.88 eV, where ε is −22 + 45i across c and 14 + 36i along c.", "The remaining notes are on the crystal's structure and ground state.", "The magnetic order is undecided, since the lowest states are too close to rank with confidence. DFT often gives a metal weak moments that the real one lacks, so this one's may not be real."]}, "run_times": {"this_property": ["r²SCAN single point with independent-particle optics (4 atoms, 3,150 k-points, 1,575-point k-mesh for the optics, 78 bands, k·p interpolation between the k-points, spin-polarised): 1.9 min on 4 vCPUs (AMD EPYC)."]}}